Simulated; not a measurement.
{"formula": "Cs3Sc2ZrTe6", "space_group": "C2/m", "property": "relaxed structure and formation energy", "method": {"name": "r²SCAN+rVV10", "program": "dft", "known_error": "On compounds with a large volume per atom in our tests, it missed measured formation enthalpies by 0.06 eV per atom and volumes by 1.7% on average. Its competing phases and elements may have used any of our builds. Put on one zero, their energies agreed within 0.13 meV per atom in nine of ten, but about one magnetic run in fifty ended in another state."}, "notes": ["A learned potential took the relaxation's first steps, and DFT finished it. No distortion of lower symmetry was looked for, except any that an order of spins or orbitals brings, so the crystal may be unstable against one.", "The values with spin–orbit coupling rest on a further run, with no atom moved and the spins started along c. All the others leave it out.", "The hull is built from a list of measured and predicted phases of these elements, in the same method. Most of those were relaxed by a learned potential and then loosely by DFT, which in a few left the potential's cell as it was.", "In our tests the cohesive energies of 22 transition metals missed by 0.4 eV per atom on average, and a compound carries its elements' errors in proportion.", "The states at the Fermi level are averaged over about 0.1 eV.", "A label such as Cs1 counts that element's sites, in the structure's order.", "The formation energy is relative to bcc Cs, hcp Sc (ferromagnetic in r²SCAN+rVV10, unlike the real metal; the moments lower that metal by about 40 meV per Sc atom), ω-Zr (lower in r²SCAN+rVV10 than its usual form) and trigonal Te.", "Our list of phases has no other structure of this formula, so none was compared."], "caution": "Some of these results are doubtful; see the notes after them.", "structure": {"cell": {"a": 7.398, "b": 12.815, "c": 9.188, "beta": 105.57}, "sites": [["Cs", "2a", 0, 0, 0], ["Cs", "4g", 0, 0.3331, 0], ["Sc", "4h", 0, 0.1666, 0.5], ["Zr", "2d", 0, 0.5, 0.5], ["Te", "4i", 0.2291, 0, 0.6848], ["Te", "8j", 0.2278, 0.3337, 0.6846]], "relaxed_in": "r²SCAN+rVV10", "before_relaxation": {"source": "a calculated one from the Alexandria database", "space_group": "C2/m", "cell": {"a": 7.487, "b": 12.967, "c": 9.247, "beta": 105.66}, "sites": [["Cs", "2a", 0, 0, 0], ["Cs", "4g", 0, 0.3332, 0], ["Sc", "4h", 0, 0.1666, 0.5], ["Zr", "2d", 0, 0.5, 0.5], ["Te", "4i", 0.2288, 0, 0.6835], ["Te", "8j", 0.2273, 0.3338, 0.6833]]}}, "values": {"formation_energy_eV_per_atom": -1.367, "energy_above_hull_meV_per_atom": 30, "cohesive_energy_eV_per_atom": 4.01, "band_gap_eV": 0.0, "states_at_fermi_level_per_eV_per_atom": 0.44, "unenhanced_sommerfeld_coefficient_mJ_per_K2_per_mol_of_atoms": 1.04, "density_g_per_cm3": 5.33, "volume_Å3_per_atom": 34.96, "magnetic_order": "ferromagnetic", "kind_of_order_is_decided_in_this_method": false, "net_moment_μB_per_formula_unit": 0.38, "formation_energy_with_spin_orbit_eV_per_atom": -1.36, "band_gap_with_spin_orbit_eV": 0.0, "dimensions_of_bonding": 3, "is_polar": false, "nearest_neighbours_Å": {"Zr–Te": 2.95, "Sc–Te": 2.96, "Cs–Te": 3.72}, "neighbours": {"Cs1": "6 Te (4 at 3.72 and 2 at 3.73 Å)", "Cs2": "6 Te (4 at 3.72 and 2 at 3.73 Å)", "Sc": "6 Te at 2.96 Å [ScTe₆ octahedron]", "Zr": "6 Te at 2.95 Å [ZrTe₆ octahedron]", "Te1": "1 Zr at 2.95 Å, 2 Sc at 2.96 Å and 3 Cs (2 at 3.72 and 1 at 3.73 Å)", "Te2": "1 Zr at 2.95 Å, 2 Sc at 2.96 Å and 3 Cs (2 at 3.72 and 1 at 3.73 Å)"}, "lowest_mixture_of_other_formulas": [{"formula": "CsScTe2", "space_group": "P6_3/mmc", "share_of_atoms": 0.667, "formation_energy_eV_per_atom": -1.485, "structure_is_from": "Alexandria"}, {"formula": "Cs2ZrTe3", "space_group": "P2_1/c", "share_of_atoms": 0.25, "formation_energy_eV_per_atom": -1.27, "structure_is_by_analogy": true}, {"formula": "ZrTe", "space_group": "P-6m2", "share_of_atoms": 0.083, "formation_energy_eV_per_atom": -1.074, "structure_is_from": "the Materials Project"}], "energy_above_that_mixture_meV_per_atom": 30}, "notes_on_the_results": {"notes": ["Through its 6 Te, Sc shares edges with 3 Sc and 3 Zr. Through its 6 Te, Zr shares edges with 6 Sc. That count leaves out Cs.", "The magnetic order is undecided, since the lowest states are too close to rank with confidence. DFT often gives a metal weak moments that the real one lacks, so this one's may not be real.", "Its Fermi level lies about 0.4 eV above a gap of about 0.8 eV, with 1 electron between them for every 12 atoms.", "Its states at the Fermi level have no value with spin–orbit coupling, since the ground state and the further runs with it and without it don't all have the same net moment, which may or may not be the coupling's doing."]}, "run_times": {"relaxation_and_ground_state": ["The learned potential PET-MAD, first guess at the structure, which DFT may not use (12 atoms): 12 s on 4 vCPUs (AMD EPYC).", "r²SCAN+rVV10 single point (12 atoms, 3×3×3 k-mesh, spin-polarised): 33 s on 4 vCPUs (Intel Xeon).", "r²SCAN+rVV10 single point, 14 runs: from 13 s (12 atoms, 108 k-points, light settings) to 2.3 min (24 atoms, 54 k-points, spin-polarised, light settings) on 16 vCPUs, summing to 11 min.", "r²SCAN+rVV10 relaxation, 2 runs (12 atoms, 100 k-points, spin-polarised, 7 steps): 30 to 76 s each on 16 vCPUs.", "r²SCAN+rVV10 single point with band energies, 2 runs (12 atoms, 245 k-points, spin-polarised): 36 s (bands at 45 k-points) and 1.8 min (bands at 196 k-points) on 16 vCPUs.", "r²SCAN+rVV10 single point with density of states (12 atoms, 48 k-points, 384-point k-mesh for the density of states, spin-polarised): 32 s on 16 vCPUs (Intel Xeon).", "r²SCAN+rVV10+SOC single point with density of states (12 atoms, 48 k-points, 384-point k-mesh for the density of states): 2.3 min on 16 vCPUs (Intel Xeon).", "Together these used 4.8 vCPU-hours."]}}